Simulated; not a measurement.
{"step": "Si2H6* → SiH3SiH2* + H*", "covered_by": "iPr-amd*, 2 in the cell, or 1.3 a nm²", "abbreviations": {"iPr-amd": "N,N'-diisopropylacetamidinate, C8H17N2"}, "face": "CoSi₂(111)", "about": "Part of a network of reactions for the thermal atomic layer deposition of CoSi2 on itself. The slab was cut from the crystal at rev-vdW-DF2's lattice (a = 5.349 Å), and is 10.7 Å thick, with its lowest 50% of atoms held and Si outermost. In rev-vdW-DF2 it had the lowest surface energy of 18 endings of 9 low-index faces that aren't polar, each in its smallest cell, at chemical potentials midway between those of the film's equilibria with its two neighbouring solids. In rev-vdW-DF2's tests of this slab with Cl, CO and an adatom, a finer k-mesh than the energies' moved an energy of adsorption by up to 0.02 eV (1.6%), a wider cell (where the site was the same) by 0.01 eV (1.2%), and more held layers by 0.09 eV (7.5%), where the percentages are of those energies' mean size.", "method": "Plane-wave PAW DFT in our DFT code. rev-vdW-DF2 made the structures and vibrations, from starts that learned potentials proposed, and r²SCAN+rVV10, optB88-vdW and RPBE are single points on those structures. optB88-vdW is close kin to rev-vdW-DF2, so their agreement shows little. RPBE has no dispersion, so it binds large fragments too weakly, to the slab and to each other. A star marks what is adsorbed. Energies are electronic, with no zero-point energy unless they say so. PET-MAD ran with D3 dispersion. The slab is Co48Si96, with its lowest 72 atoms held, in a cell of 1.49 nm² by 30 Å, with a dipole correction. Its k-mesh is 2×2 shifted for structures and 3×3 shifted for energies, which are extrapolated from a Gaussian smearing of 0.2 eV. Each energy had a search for lower electronic states. rev-vdW-DF2's also tested for a magnet, and the other methods have spin only where it found one. In a bond or a structure the slab's atoms are marked (s) and the layer's (l), and z is from the slab's highest atom under the layer alone. Atoms count as bonded within 1.22 times the sum of their covalent radii plus 0.1 Å, and hollows of different stacking aren't told apart. Wavenumbers are with the slab held still, so by the reduced mass the stretch of a bond to one of its atoms is too low, by up to about half where that atom is much the lighter. The layer is held still too, so the stretch of a heavy atom's bond to one of its light atoms can be several times too low. The layer's copies are spectators, and whatever the equation names is added to them. Every structure has that same count, which stay whole on the slab but are arranged anew, and its energy is taken against the layer alone, as its own search arranged it, which needn't be the lowest way. What is added can squeeze the spectators into the rest of a small cell, which can cost more than on a wide face at this coverage. Only a metal atom that is added, bare or in a complex, may bond to spectators, and not if one of its ligands is their like. Any other bond to one counts as another species, and so as another step. Whether such a layer would form, or last at a process's temperature, isn't tested here. Each reactant and product is at its lowest found, in a cell of its own with the whole layer. But Si2H6* was sought by landing the free molecule, so a lower form may lie behind a barrier. A path may pass through such a form, and the values still count from the given one.", "the_layer_alone_in_rev-vdW-DF2": {"copies_by_their_bonds": {"N to 1 Co; N to 1 Si": 2}}, "search": "The learned potential PET-MAD began 18 scans and 40 guesses with the bonds half made, tried tops in 160 further arrangements of the spectators, and refined the lowest. DFT tried 2 of its lowest paths, and a lower one may exist. Moves between sites, of the spectators too, are taken to be faster than the step.", "known_errors": ["Against 15 barriers of small molecules on Ru, Rh, Ir and NiAl, derived from measurements (three are those of functionals that match molecular beams, one of them RPBE), the mean absolute error was 0.41 eV (46% of the mean size) in rev-vdW-DF2, 0.50 (55%) in r²SCAN+rVV10, 0.35 (39%) in optB88-vdW and 0.16 (18%) in RPBE. On average rev-vdW-DF2 put the 7 from the gas 0.56 eV (77%) too low, the 5 splittings on the surface 0.29 eV (31%) too low and the 3 recombinations 0.28 eV (22%) too high. In rev-vdW-DF2, 29 differences between them of over 0.2 eV (0.87 on average) were 58% off, and 86% had the right sign. So rev-vdW-DF2 missed our pass mark (0.2 eV and 25%, with differences under 50% off and 85% right in sign). RPBE met it. Trends between faces are barely tested. No measured case had a halogen, a precursor or a large ligand, or was on Mo or a silicide.", "That check is of clean faces. Among spectators only two values were checked, water's binding among O on Ru and CO's barrier to burning among O on Rh (with 0.44 of a layer, against the measured 0.5), and the mean absolute error was 0.18 eV (20% of the mean size) in rev-vdW-DF2, 0.33 (37%) in r²SCAN+rVV10, 0.18 (21%) in optB88-vdW and 0.27 (30%) in RPBE. These are too few for a pass.", "A lower arrangement may exist. A fragment that is no step's reactant has seldom had such a start.", "Of 161 random states and tops on covered faces, a search twice as long from another seed found one lower by over 0.1 eV for 29 (18%), by 1.12 eV at most, and only a higher one for 25. It found one for 1 of the 2 that had none.", "In 14 random cases with no spin in the narrower cells, VASP's r²SCAN+rVV10 gave the saddles' heights over their two ends within 0.008 eV of this program's on average (1.0% of their mean size), and 0.04 eV at worst."], "outcome": "The top is a saddle that was converged on DFT's forces, with a negative curvature along its mode. DFT relaxations from its two sides gave the structures before and after it. Those could stop at 0.05 eV/Å, so either may be a shelf and no true minimum.", "top_above_the_reactants_eV": {"covered": {"rev-vdW-DF2": 0.61, "r²SCAN+rVV10": 0.39, "optB88-vdW": 0.72, "RPBE": 1.66, "range": "1.27 eV, 150% of their mean size (0.33 eV without RPBE)"}}, "top_above_the_free_molecule_eV": {"covered": {"rev-vdW-DF2": 0.28, "r²SCAN+rVV10": 0.08, "optB88-vdW": 0.27, "RPBE": 1.84, "range": "1.76 eV, 285% of their mean size (0.20 eV without RPBE)", "signs": "agree"}}, "top_above_the_products_eV": {"covered": {"rev-vdW-DF2": 1.53, "r²SCAN+rVV10": 1.73, "optB88-vdW": 1.42, "RPBE": 1.54, "range": "0.31 eV, 20% of their mean size (0.31 eV without RPBE)"}}, "reaction_energy_eV": {"covered": {"rev-vdW-DF2": -0.92, "r²SCAN+rVV10": -1.35, "optB88-vdW": -0.69, "RPBE": 0.12, "range": "1.47 eV, 191% of their mean size (0.66 eV without RPBE)", "signs": "differ, but only by RPBE's"}, "clean": {"rev-vdW-DF2": -1.43, "r²SCAN+rVV10": -2.02, "optB88-vdW": -1.06, "RPBE": -1.11}}, "rates": {"about": "By transition-state theory, at kT/h over the highest in free energy of the top and the two sides, with no tunnelling, diffusion or count of equivalent paths. Where two fragments meet, a constant is per site, and is to be multiplied by both coverages. The adsorbate's atoms vibrate harmonically on a rigid slab, with imaginary modes and those under 50 cm⁻¹ raised to that, which understates the entropy of what is loosely bound. They leave out the layer's own vibrations and the entropy of its arrangements.", "°C": [200, 300, 400], "forward": {"rev-vdW-DF2_zero_point_change_to_the_top_eV": -0.05, "rev-vdW-DF2_prefactor_over_the_top_at_300_°C_per_s": "2.8e+11", "log10_rate_constant_per_s": {"rev-vdW-DF2": [5.5, 6.5, 7.2], "r²SCAN+rVV10": [7.8, 8.4, 8.9], "optB88-vdW": [4.2, 5.5, 6.4], "RPBE": [-5.8, -2.8, -0.7], "range": [13.6, 11.2, 9.6], "range_without_RPBE": [3.6, 2.9, 2.5]}}, "backward": {"rev-vdW-DF2_zero_point_change_to_the_top_eV": -0.02, "rev-vdW-DF2_prefactor_over_the_top_at_300_°C_per_s": "2.1e+13", "log10_rate_constant_per_s": {"rev-vdW-DF2": [-2.8, 0.1, 2.1], "r²SCAN+rVV10": [-5.0, -1.7, 0.6], "optB88-vdW": [-1.6, 1.1, 2.9], "RPBE": [-2.9, 0.0, 2.0], "range": [3.4, 2.8, 2.3], "range_without_RPBE": [3.4, 2.8, 2.3]}}, "from_the_gas": {"about": "Of an ideal gas that is trapped at every collision, and then either leaves or takes this step, on 15 sites a nm². It assumes a free way to where the path begins, which may be a ready hole in the layer, so the real chance may be orders of magnitude lower.", "collisions_per_site_and_s_at_10_Pa": [10000.0, 9300.0, 8600.0], "log10_chance_per_collision_if_the_way_in_is_free": {"rev-vdW-DF2": [-6.7, -6.0, -5.5], "r²SCAN+rVV10": [-4.5, -4.3, -4.0], "optB88-vdW": [-6.6, -5.9, -5.5], "RPBE": [-23.2, -19.7, -17.2], "range": [18.7, 15.4, 13.2], "range_without_RPBE": [2.2, 1.7, 1.5]}}}, "in_rev-vdW-DF2": {"apart": {"Si2H6*": "it lies clear of the slab", "H*": "H to 1 Co and 1 Si", "SiH3SiH2*": "Si to 1 Co and 2 Si"}, "along_the_path": {"before": {"eV_against_the_top_on_the_structures_mesh": -0.53, "parting_Si1–H4_Å": 1.49, "bonded": "it lies clear of the slab"}, "top": {"eV_against_the_top_on_the_structures_mesh": 0.0, "parting_Si1–H4_Å": 1.55, "bonded": "no bond to the slab"}, "after": {"eV_against_the_top_on_the_structures_mesh": -0.75, "parting_Si1–H4_Å": 2.1, "bonded": "Si to 1 Co and 1 Si; H to 1 Co and 1 Si"}}, "at_the_top": {"bonds_to_the_slab_Å": "none, and the nearest contact is 2.00 Å", "own_bonds_Å": {"Si1–H2": 1.51, "Si1–H3": 1.49, "Si1–H4": 1.55, "Si1–Si5": 2.35, "Si5–H6": 1.49, "Si5–H7": 1.49, "Si5–H8": 1.51}, "bader_charge_e": -0.08, "bader_charges_e": {"Si1": 1.83, "H2": -0.65, "H3": -0.65, "H4": -0.6, "Si5": 1.94, "H6": -0.65, "H7": -0.64, "H8": -0.66}, "work_function_eV": {"the_layer_alone": 3.42, "with_it": 3.19}, "wavenumbers_cm-1": "142i 49 64 92 101 193 263 393 422 452 533 604 735 813 849 888 897 908 1620 2042 2076 2148 2162 2186", "to_the_nearest_spectators_Å": ["H3–H(l) 1.99", "Si1–C(l) 3.70"], "structure_Å": "Si1 0.00 0.00 2.58; H2 -0.52 -0.90 3.67; H3 1.42 -0.35 2.33; H4 -0.86 -0.34 1.34; Si5 -0.02 2.25 3.27; H6 -1.18 3.04 2.78; H7 1.26 2.91 2.87; H8 -0.08 2.25 4.77; H(l) 2.46 -2.04 2.45; C(l) -3.54 0.93 3.11"}}, "notes": ["Some of the clean face's values are from a cell of another width.", "On the clean face, the Si–H distance is already 2.05 Å in the minimum before the saddle, which is past what counts as a bond. ", "The two faces' tops are bound in unlike ways, so their difference includes a change of path.", "Where a top lies below the reactants or the products, the barrier is only the rise to the higher of those.", "In RPBE the reactant lies above the free molecule at this structure, so barriers and rates from that state mean little there."], "notes_on_the_results": {"doubts": ["SiH3SiH2* on the clean face is 0.34 eV higher in rev-vdW-DF2 in the lowest pose found with no bond past the usual limit."]}, "run_times": ["a search for a fragment's layers with the learned potential PET-MAD (279 atoms): 5,493 s on 16 vCPUs (AMD EPYC).", "anneals by molecular dynamics, and relaxations with a learned potential, and not DFT (198 atoms): 154 s on one shared H100.", "relaxations with a learned potential, and not DFT (198 atoms): 2 s on one shared H100.", "rev-vdW-DF2 relaxation of a slab in our DFT code, 4 runs (198 atoms): 214 to 551 s each on 16 vCPUs (AMD EPYC).", "rev-vdW-DF2 single point on a slab in our DFT code, with a search for lower electronic states, 3 runs (198 atoms): 85 to 1,160 s each on 16 vCPUs (AMD EPYC).", "a search for a fragment's poses with the learned potential PET-MAD (152 atoms): 424 s on 16 vCPUs (AMD EPYC).", "a search for a step's saddles with the learned potential PET-MAD, 2 runs (152 to 206 atoms): 3,228 to 6,837 s each on 16 vCPUs (AMD EPYC, Intel Xeon).", "a search for a fragment's poses among spectators with the learned potential PET-MAD (206 atoms): 901 s on 16 vCPUs (AMD EPYC).", "rev-vdW-DF2 search for a saddle and its ends in our DFT code, with the learned potential PET-MAD choosing the steps (206 atoms): 2,740 s on 16 vCPUs (Intel Xeon).", "r²SCAN+rVV10 single point on a slab in our DFT code, with a search for lower electronic states (198 atoms): 479 s on 16 vCPUs (Intel Xeon).", "optB88-vdW single point on a slab in our DFT code, with a search for lower electronic states (198 atoms): 148 s on 16 vCPUs (AMD EPYC).", "RPBE single point on a slab in our DFT code, with a search for lower electronic states (198 atoms): 284 s on 16 vCPUs (Intel Xeon).", "rev-vdW-DF2 single point on a slab in our DFT code, with a search for lower electronic states (206 atoms): 367 s on 32 vCPUs (AMD EPYC).", "r²SCAN+rVV10 single point on a slab in our DFT code, with a search for lower electronic states (206 atoms): 199 s on 32 vCPUs (AMD EPYC).", "optB88-vdW single point on a slab in our DFT code, with a search for lower electronic states (206 atoms): 89 s on 32 vCPUs (AMD EPYC).", "RPBE single point on a slab in our DFT code, with a search for lower electronic states (206 atoms): 57 s on 32 vCPUs (Intel Xeon).", "rev-vdW-DF2 force constants of an adsorbate by finite differences in our DFT code, 2 runs (206 atoms): 815 to 1,818 s each on 16 vCPUs (Intel Xeon)."]}